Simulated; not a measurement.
{"series": "Guests making the same hops into vacancies of amorphous Ni₅₀Ta₅₀: hop 4, between sites of Ta", "what_changes": "the guest", "about": "These values are gathered from the members' own records, and the series may have further members that aren't given here. A pair of members is compared in the methods that have both. The methods disagree on it if two put it in opposite orders, each by more than any stated margin, and it's otherwise too close to tell if one is within that margin. Signs are counted likewise. A percentage is null where the mean size is within the margin. Agreement between methods doesn't show that they're right.", "quantities": [{"quantity": "the energy of putting the guest on that site, against both elements, in eV", "methods_and_checks": ["Plane-wave PAW DFT, on paths that a learned potential proposed, in cells of 100 to 120 atoms that learned potentials quenched. The other methods are single points on them, and PBEsol's and RPBE's are scaled to their own volumes. This missed its check. In 14 cases in glasses of metals alone, changes between guests in the main method's mean activation over the host's own atom were set against those in measured activation energies of diffusion (Hahn et al., 1987; Dörner and Mehrer, 1991; Sharma et al., 1994; Faupel et al., 2003). They were off by a mean of 0.28 eV, or 99% of their measured size, and 3 of the 6 over 0.3 eV had the right sign. No barrier, binding, substitution energy or vacancy's energy was checked by itself. Sites differ, and one guest's barriers in one host scatter by a median 60% of their mean."], "members": [{"member": "Li", "r²SCAN": 0.63, "PBEsol": 0.62, "RPBE": 0.53}, {"member": "Be", "r²SCAN": -0.03, "PBEsol": -0.04, "RPBE": -0.05}, {"member": "B", "r²SCAN": 0.37, "PBEsol": 0.34, "RPBE": 0.3}, {"member": "Na", "r²SCAN": 2.55, "PBEsol": 2.62, "RPBE": 2.54}, {"member": "Al", "r²SCAN": -0.92, "PBEsol": -0.85, "RPBE": -0.85}, {"member": "Si", "r²SCAN": -1.05, "PBEsol": -1.22, "RPBE": -0.99}, {"member": "P", "r²SCAN": -1.11, "PBEsol": -1.26, "RPBE": -0.98}, {"member": "K", "r²SCAN": 5.48, "PBEsol": 5.26, "RPBE": 5.46}, {"member": "Ti", "r²SCAN": -0.37, "PBEsol": -0.37, "RPBE": -0.34}, {"member": "V", "r²SCAN": -0.03, "PBEsol": 0.04, "RPBE": 0.03}, {"member": "Cr"}, {"member": "Mn"}, {"member": "Fe"}, {"member": "Co"}, {"member": "Ni", "r²SCAN": -0.07, "PBEsol": -0.2, "RPBE": -0.18}, {"member": "Cu", "r²SCAN": 0.22, "PBEsol": 0.17, "RPBE": 0.18}, {"member": "Zn", "r²SCAN": -0.13, "PBEsol": -0.13, "RPBE": -0.07}, {"member": "Ga", "r²SCAN": -0.66, "PBEsol": -0.68, "RPBE": -0.54}, {"member": "Ge", "r²SCAN": -0.56, "PBEsol": -0.73, "RPBE": -0.5}, {"member": "Y", "r²SCAN": 1.36, "PBEsol": 1.17, "RPBE": 1.19}, {"member": "Zr", "r²SCAN": 0.16, "PBEsol": 0.08}, {"member": "Nb", "r²SCAN": 0.06, "PBEsol": 0.06, "RPBE": 0.05}, {"member": "Mo", "r²SCAN": 0.21, "PBEsol": 0.18, "RPBE": 0.19}, {"member": "Ru", "r²SCAN": -0.33, "PBEsol": -0.28, "RPBE": -0.31}, {"member": "Rh", "r²SCAN": -0.67, "PBEsol": -0.66, "RPBE": -0.65}, {"member": "Pd", "r²SCAN": -0.33, "PBEsol": -0.45, "RPBE": -0.36}, {"member": "Ag", "r²SCAN": 0.94, "PBEsol": 0.75, "RPBE": 0.88}, {"member": "In", "r²SCAN": 0.35, "PBEsol": 0.36, "RPBE": 0.54}, {"member": "Sn", "r²SCAN": 0.02, "PBEsol": -0.01, "RPBE": 0.13}, {"member": "Sb", "r²SCAN": 0.12, "PBEsol": -0.02, "RPBE": 0.19}, {"member": "La", "r²SCAN": 2.55, "PBEsol": 2.19, "RPBE": 2.29}, {"member": "Hf", "r²SCAN": -0.03, "PBEsol": -0.06, "RPBE": -0.03}, {"member": "W", "r²SCAN": 0.37, "PBEsol": 0.32, "RPBE": 0.34}, {"member": "Re", "PBEsol": -0.04, "RPBE": -0.04}, {"member": "Ir", "r²SCAN": -0.93, "PBEsol": -0.85, "RPBE": -0.86}, {"member": "Pt", "r²SCAN": -1.05, "PBEsol": -1.03, "RPBE": -0.98}, {"member": "Au", "PBEsol": -0.04}, {"member": "Bi", "r²SCAN": 1.53, "PBEsol": 1.31, "RPBE": 1.52}]}, {"quantity": "the guest's binding to the vacancy, positive where they attract, in eV", "methods_and_checks": ["Plane-wave PAW DFT, on paths that a learned potential proposed, in cells of 100 to 120 atoms that learned potentials quenched. The other methods are single points on them, and PBEsol's and RPBE's are scaled to their own volumes. This missed its check. In 14 cases in glasses of metals alone, changes between guests in the main method's mean activation over the host's own atom were set against those in measured activation energies of diffusion (Hahn et al., 1987; Dörner and Mehrer, 1991; Sharma et al., 1994; Faupel et al., 2003). They were off by a mean of 0.28 eV, or 99% of their measured size, and 3 of the 6 over 0.3 eV had the right sign. No barrier, binding, substitution energy or vacancy's energy was checked by itself. Sites differ, and one guest's barriers in one host scatter by a median 60% of their mean."], "members": [{"member": "Li", "note": "The guest's places with and without the vacancy are 2.6 Å apart, so the difference between two sites would count as binding."}, {"member": "Be", "note": "Its record lists a doubt.", "r²SCAN": -0.49, "PBEsol": -0.49, "RPBE": -0.42}, {"member": "B", "note": "The vacancy didn't stay open beside this guest."}, {"member": "Na", "note": "The guest's places with and without the vacancy are 2.4 Å apart, so the difference between two sites would count as binding."}, {"member": "Al", "r²SCAN": -0.05, "PBEsol": -0.02, "RPBE": -0.01}, {"member": "Si", "note": "Its record lists a doubt.", "r²SCAN": -0.28, "PBEsol": -0.28, "RPBE": -0.22}, {"member": "P", "note": "The guest's places with and without the vacancy are 1.0 Å apart, so the difference between two sites might count as binding."}, {"member": "K", "note": "The guest's places with and without the vacancy are 2.0 Å apart, so the difference between two sites would count as binding."}, {"member": "Ti", "r²SCAN": 0.16, "PBEsol": 0.14, "RPBE": 0.16}, {"member": "V", "r²SCAN": -0.28, "PBEsol": -0.39, "RPBE": -0.28}, {"member": "Cr"}, {"member": "Mn"}, {"member": "Fe"}, {"member": "Co"}, {"member": "Ni", "r²SCAN": -0.52, "PBEsol": -0.53, "RPBE": -0.39}, {"member": "Cu", "r²SCAN": -0.38, "PBEsol": -0.41, "RPBE": -0.27}, {"member": "Zn", "r²SCAN": -0.14, "PBEsol": -0.15, "RPBE": -0.04}, {"member": "Ga", "RPBE": -0.02}, {"member": "Ge", "r²SCAN": -0.12, "PBEsol": -0.12, "RPBE": -0.05}, {"member": "Y", "note": "The guest's places with and without the vacancy are 2.3 Å apart, so the difference between two sites would count as binding."}, {"member": "Zr", "note": "The guest's places with and without the vacancy are 2.5 Å apart, so the difference between two sites would count as binding."}, {"member": "Nb", "note": "The pair falls from its start with hardly any barrier, so that is no resting place."}, {"member": "Mo", "r²SCAN": -0.45, "PBEsol": -0.44, "RPBE": -0.38}, {"member": "Ru", "r²SCAN": -0.51, "PBEsol": -0.52, "RPBE": -0.4}, {"member": "Rh", "r²SCAN": -0.44, "PBEsol": -0.45, "RPBE": -0.33}, {"member": "Pd", "r²SCAN": -0.29, "PBEsol": -0.32, "RPBE": -0.21}, {"member": "Ag", "r²SCAN": 0.07, "PBEsol": 0.02, "RPBE": 0.13}, {"member": "In", "r²SCAN": 0.52, "PBEsol": 0.5, "RPBE": 0.55}, {"member": "Sn", "r²SCAN": 0.46, "PBEsol": 0.46, "RPBE": 0.47}, {"member": "Sb", "r²SCAN": 0.45, "PBEsol": 0.43, "RPBE": 0.46}, {"member": "La", "note": "The guest's places with and without the vacancy are 2.0 Å apart, so the difference between two sites would count as binding."}, {"member": "Hf", "note": "The guest's places with and without the vacancy are 2.5 Å apart, so the difference between two sites would count as binding."}, {"member": "W", "r²SCAN": -0.46, "PBEsol": -0.44, "RPBE": -0.39}, {"member": "Re", "r²SCAN": -0.58, "PBEsol": -0.57, "RPBE": -0.49}, {"member": "Ir", "r²SCAN": -0.48, "PBEsol": -0.49, "RPBE": -0.38}, {"member": "Pt", "r²SCAN": -0.36, "PBEsol": -0.39, "RPBE": -0.28}, {"member": "Au", "r²SCAN": -0.06, "PBEsol": -0.1, "RPBE": 0.0}, {"member": "Bi", "r²SCAN": 0.84, "PBEsol": 0.83, "RPBE": 0.85}]}, {"quantity": "the hop's barrier, in eV", "methods_and_checks": ["Plane-wave PAW DFT, on paths that a learned potential proposed, in cells of 100 to 120 atoms that learned potentials quenched. The other methods are single points on them, and PBEsol's and RPBE's are scaled to their own volumes. This missed its check. In 14 cases in glasses of metals alone, changes between guests in the main method's mean activation over the host's own atom were set against those in measured activation energies of diffusion (Hahn et al., 1987; Dörner and Mehrer, 1991; Sharma et al., 1994; Faupel et al., 2003). They were off by a mean of 0.28 eV, or 99% of their measured size, and 3 of the 6 over 0.3 eV had the right sign. No barrier, binding, substitution energy or vacancy's energy was checked by itself. Sites differ, and one guest's barriers in one host scatter by a median 60% of their mean."], "members": [{"member": "Li", "note": "From both sites the guest relaxed to within 1 Å of one place, so it makes no hop between them."}, {"member": "Be", "note": "Its record lists a doubt.", "r²SCAN": 0.5, "PBEsol": 0.42, "RPBE": 0.46}, {"member": "B", "note": "Beside this guest, a host atom (Ta) moved into the vacancy, so the guest doesn't make this hop."}, {"member": "Na", "note": "From both sites the guest relaxed to within 1 Å of one place, so it makes no hop between them."}, {"member": "Al", "r²SCAN": 0.37, "PBEsol": 0.27, "RPBE": 0.31}, {"member": "Si", "note": "Its record lists a doubt.", "r²SCAN": 0.74, "PBEsol": 0.58, "RPBE": 0.61}, {"member": "P", "r²SCAN": 0.73, "PBEsol": 0.73, "RPBE": 0.71}, {"member": "K", "note": "From both sites the guest relaxed to within 1 Å of one place, so it makes no hop between them."}, {"member": "Ti", "r²SCAN": 0.1, "PBEsol": 0.06}, {"member": "V", "r²SCAN": 0.3, "PBEsol": 0.34, "RPBE": 0.33}, {"member": "Cr"}, {"member": "Mn"}, {"member": "Fe"}, {"member": "Co"}, {"member": "Ni", "r²SCAN": 0.73, "PBEsol": 0.71, "RPBE": 0.68}, {"member": "Cu", "r²SCAN": 0.42, "PBEsol": 0.4, "RPBE": 0.36}, {"member": "Zn", "r²SCAN": 0.26, "PBEsol": 0.22, "RPBE": 0.2}, {"member": "Ga", "r²SCAN": 0.36, "PBEsol": 0.28, "RPBE": 0.27}, {"member": "Ge", "r²SCAN": 0.55, "PBEsol": 0.41, "RPBE": 0.4}, {"member": "Y", "note": "From both sites the guest relaxed to within 1 Å of one place, so it makes no hop between them."}, {"member": "Zr", "note": "From both sites the guest relaxed to within 1 Å of one place, so it makes no hop between them."}, {"member": "Nb", "note": "The guest hardly rests at its start, as its path rises by under 0.05 eV, on the band or in the single points."}, {"member": "Mo", "r²SCAN": 0.46, "PBEsol": 0.4, "RPBE": 0.48}, {"member": "Ru", "r²SCAN": 0.96, "PBEsol": 0.93, "RPBE": 0.95}, {"member": "Rh", "r²SCAN": 0.77, "PBEsol": 0.76, "RPBE": 0.74}, {"member": "Pd", "r²SCAN": 0.44, "PBEsol": 0.46, "RPBE": 0.41}, {"member": "Ag", "r²SCAN": 0.16, "PBEsol": 0.17, "RPBE": 0.13}, {"member": "In", "r²SCAN": 0.08, "PBEsol": 0.05, "RPBE": 0.05}, {"member": "Sn", "r²SCAN": 0.24, "PBEsol": 0.16, "RPBE": 0.16}, {"member": "Sb", "r²SCAN": 0.45, "PBEsol": 0.34, "RPBE": 0.34}, {"member": "La", "note": "From both sites the guest relaxed to within 1 Å of one place, so it makes no hop between them."}, {"member": "Hf", "note": "From both sites the guest relaxed to within 1 Å of one place, so it makes no hop between them."}, {"member": "Ta", "r²SCAN": 0.15, "PBEsol": 0.1, "RPBE": 0.17}, {"member": "W", "r²SCAN": 0.63, "PBEsol": 0.55, "RPBE": 0.65}, {"member": "Re", "r²SCAN": 1.14, "PBEsol": 1.03, "RPBE": 1.12}, {"member": "Ir", "r²SCAN": 1.16, "PBEsol": 1.11, "RPBE": 1.13}, {"member": "Pt", "r²SCAN": 0.74, "PBEsol": 0.73, "RPBE": 0.7}, {"member": "Au", "r²SCAN": 0.34, "PBEsol": 0.35, "RPBE": 0.3}, {"member": "Bi", "r²SCAN": 0.14, "PBEsol": 0.07, "RPBE": 0.06}]}, {"quantity": "the energy of forming the vacancy beside the guest and making the hop, over that for the host's own atom, in eV", "methods_and_checks": ["Plane-wave PAW DFT, on paths that a learned potential proposed, in cells of 100 to 120 atoms that learned potentials quenched. The other methods are single points on them, and PBEsol's and RPBE's are scaled to their own volumes. This missed its check. In 14 cases in glasses of metals alone, changes between guests in the main method's mean activation over the host's own atom were set against those in measured activation energies of diffusion (Hahn et al., 1987; Dörner and Mehrer, 1991; Sharma et al., 1994; Faupel et al., 2003). They were off by a mean of 0.28 eV, or 99% of their measured size, and 3 of the 6 over 0.3 eV had the right sign. No barrier, binding, substitution energy or vacancy's energy was checked by itself. Sites differ, and one guest's barriers in one host scatter by a median 60% of their mean."], "members": [{"member": "Li", "note": "From both sites the guest relaxed to within 1 Å of one place, so it makes no hop between them."}, {"member": "Be", "note": "Its record lists a doubt.", "r²SCAN": 0.84, "PBEsol": 0.81, "RPBE": 0.71}, {"member": "B", "note": "Beside this guest, a host atom (Ta) moved into the vacancy, so the guest doesn't make this hop."}, {"member": "Na", "note": "From both sites the guest relaxed to within 1 Å of one place, so it makes no hop between them."}, {"member": "Al", "r²SCAN": 0.27, "PBEsol": 0.19, "RPBE": 0.15}, {"member": "Si", "note": "Its record lists a doubt.", "r²SCAN": 0.87, "PBEsol": 0.75, "RPBE": 0.67}, {"member": "P", "note": "The guest's places with and without the vacancy are 1.0 Å apart, so the difference between two sites might count as binding."}, {"member": "K", "note": "From both sites the guest relaxed to within 1 Å of one place, so it makes no hop between them."}, {"member": "Ti", "r²SCAN": -0.21, "PBEsol": -0.18, "RPBE": -0.24}, {"member": "V", "r²SCAN": 0.43, "PBEsol": 0.62, "RPBE": 0.44}, {"member": "Cr"}, {"member": "Mn"}, {"member": "Fe"}, {"member": "Co"}, {"member": "Ni", "r²SCAN": 1.1, "PBEsol": 1.14, "RPBE": 0.9}, {"member": "Cu", "r²SCAN": 0.65, "PBEsol": 0.7, "RPBE": 0.47}, {"member": "Zn", "r²SCAN": 0.25, "PBEsol": 0.27, "RPBE": 0.07}, {"member": "Ga", "r²SCAN": 0.3, "PBEsol": 0.27, "RPBE": 0.12}, {"member": "Ge", "r²SCAN": 0.52, "PBEsol": 0.42, "RPBE": 0.28}, {"member": "Y", "note": "From both sites the guest relaxed to within 1 Å of one place, so it makes no hop between them."}, {"member": "Zr", "note": "From both sites the guest relaxed to within 1 Å of one place, so it makes no hop between them."}, {"member": "Nb", "note": "The guest hardly rests at its start, as its path rises by under 0.05 eV, on the band or in the single points."}, {"member": "Mo", "r²SCAN": 0.76, "PBEsol": 0.75, "RPBE": 0.69}, {"member": "Ru", "r²SCAN": 1.32, "PBEsol": 1.34, "RPBE": 1.18}, {"member": "Rh", "r²SCAN": 1.05, "PBEsol": 1.11, "RPBE": 0.9}, {"member": "Pd", "r²SCAN": 0.58, "PBEsol": 0.68, "RPBE": 0.45}, {"member": "Ag", "r²SCAN": -0.06, "PBEsol": 0.05, "RPBE": -0.18}, {"member": "In", "r²SCAN": -0.59, "PBEsol": -0.55, "RPBE": -0.67}, {"member": "Sn", "r²SCAN": -0.38, "PBEsol": -0.4, "RPBE": -0.48}, {"member": "Sb", "r²SCAN": -0.15, "PBEsol": -0.19, "RPBE": -0.28}, {"member": "La", "note": "From both sites the guest relaxed to within 1 Å of one place, so it makes no hop between them."}, {"member": "Hf", "note": "From both sites the guest relaxed to within 1 Å of one place, so it makes no hop between them."}, {"member": "W", "r²SCAN": 0.94, "PBEsol": 0.89, "RPBE": 0.87}, {"member": "Re", "r²SCAN": 1.57, "PBEsol": 1.5, "RPBE": 1.44}, {"member": "Ir", "r²SCAN": 1.48, "PBEsol": 1.49, "RPBE": 1.34}, {"member": "Pt", "r²SCAN": 0.95, "PBEsol": 1.01, "RPBE": 0.81}, {"member": "Au", "r²SCAN": 0.25, "PBEsol": 0.34, "RPBE": 0.13}, {"member": "Bi", "r²SCAN": -0.86, "PBEsol": -0.87, "RPBE": -0.96}]}]}